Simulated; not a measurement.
{"formula": "La4Zn3Al", "space_group": "R-3m", "property": "optical response and colour of a metal", "method": {"name": "r²SCAN", "program": "dft", "known_error": "In our tests on 21 metals, its reflectance near 633 nm missed the measured one by 4 percentage points in the median, but by 19 to 28 in copper, TiN and AuAl₂, and in an earlier test by 38 in VN."}, "notes": ["The spectrum is that of independent particles, without local fields or spin–orbit coupling. The free electrons' damping isn't calculated, but taken as 0.1 eV. The transitions between bands are smeared by 0.1 eV, and their lifetimes, which would smooth peaks and dips, are left out.", "A reflectance is a flat surface's at normal incidence, and the colour is that of its mirror reflection in daylight. They and ε are means over polarisations. The film is free-standing and has that mean ε, and the sunlight is AM1.5G. The sphere is far smaller than the wavelength, and a value for a range is a mean over photon energy. The dip is the lowest clear local minimum from 390 to 750 nm, and its place is only rough.", "r²SCAN misplaces the f levels of La, so the transitions from or to them are unreliable.", "The lowest plasmon is taken as the first energy at which ε₁ rises through zero with an ε₂ under 2, or under 5 if that zero is sharp. The strongest peak of energy loss can lie far higher. Over 8 eV ε₁ often grazes zero, so the plasmon can be many eV wide, and another zero could have counted. Its energy hasn't been tested against measurement."], "structure": {"cell": {"a": 5.331, "c": 26.129}, "sites": [["La", "6c", 0, 0, 0.1232], ["La", "6c", 0, 0, 0.3731], ["Zn", "3a", 0, 0, 0], ["Zn", "6c", 0, 0, 0.2481], ["Al", "3b", 0, 0, 0.5]], "relaxed_in": "r²SCAN", "starting_structure": "a calculated one from the Alexandria database"}, "values": {"unscreened_plasma_energy_of_free_electrons_eV": 3.55, "least_unscreened_plasma_energy_over_polarisations_eV": 3.41, "polarisation_of_plasmon_and_onset": "none, as they are those of the mean ε", "lowest_plasmon_eV": 11.86, "interband_onset_eV": null, "reflectance_percent": {"450 nm": 64, "550 nm": 62, "633 nm": 59, "650 nm": 59}, "permittivity_at_633_nm": {"ε1": -3.7, "ε2": 22}, "dip_in_reflectance": {"wavelength_nm": 620, "reflectance_percent": 59}, "interband_ε2": {"0.5 eV": 32, "0.75 eV": 23, "1 eV": 31, "1.25 eV": 38, "1.5 eV": 31, "2 eV": 22, "3 eV": 8.3, "5 eV": 5.6}, "plasmonic_quality_−ε1/ε2_at_633_nm": 0.17, "colour_CIELAB": {"L*": 83, "a*": -3, "b*": -2, "C*": 4}, "sunlight_absorbed_by_an_opaque_piece_percent": 38, "daylight_through_a_10_nm_film_percent": 19, "width_of_hyperbolic_range_eV": 0.0, "absorption_of_a_small_sphere_in_water_um2_per_um3": {"400 to 700 nm": 17, "700 to 1350 nm": 4.4}, "mean_interband_ε2_from_800_to_2500_nm": 30}, "ground_state": {"method": "r²SCAN", "program": "dft", "energy_above_hull_meV_per_atom": 24, "magnetic_order": "none"}, "notes_on_the_results": {"notes": ["The free electrons' plasma energy is 3.55 eV (3.6 across c and 3.4 along c). The mean ε₁ first rises through zero at 0.79 eV, but with an ε₂ of 26 that is too damped to count as a plasmon. The lowest zero that is sharp, or has little loss, is the plasmon at 11.86 eV.", "Up to 8 eV, the mean ε₂ of the transitions between bands has a local peak of 38 at 1.2 eV. It is already over 1 at 0.3 eV, the lowest energy that is looked at, so no onset is given. A clear window, in which it stays under 1 just above the plasmon, is looked for only where the plasmon lies under 5 eV.", "The absorption of a small sphere of it in water has no strong, clear peak between 0.5 and 5 eV, but rises to 79 μm² per μm³ by 5 eV. The sphere's plasmon needs ε₁ near −3.5 and a small ε₂.", "From 0.76 eV to 0.81 eV, ε₁ is negative for one polarisation and positive for another. But to count as hyperbolic it has to be larger in size than ε₂ in both, and no such range is 0.05 eV wide. Within that stretch it comes nearest at 0.78 eV, where ε is −2.7 + 26i across c and 2.0 + 26i along c."]}, "run_times": {"this_property": ["r²SCAN single point with independent-particle optics (8 atoms, 256 k-points, 107 empty bands): 32 min on 4 vCPUs (AMD EPYC)."]}}